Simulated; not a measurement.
{"formula": "Rb2RuTe3O12", "space_group": "R-3m", "property": "band gap", "method": {"name": "HSE06, without phonons or spin–orbit coupling", "program": "dft", "known_error": "In our one test on a magnet of a 4d or 5d metal HSE06's gap was about 2 eV wider than the measured one, and in 44 magnetic insulators of 3d metals it missed by 0.7 eV on average."}, "notes": ["Whether the gap is direct is judged in the zone of the magnetic cell, which is twice as large as the crystal's primitive cell and folds its bands.", "Spin–orbit coupling, which is left out, may change this gap.", "The remaining notes are on the crystal's structure and ground state.", "The magnetic orders were compared without spin–orbit coupling, which is strong on Ru, and can change which is lowest.", "r²SCAN can choose the wrong magnetic order, or give one to a crystal that really has none."], "structure": {"cell": {"a": 7.234, "c": 17.207}, "sites": [["Rb", "6c", 0, 0, 0.373], ["Ru", "3a", 0, 0, 0], ["Te", "9d", 0.5, 0, 0.5], ["O", "18h", 0.1307, 0.8693, 0.1901], ["O", "18h", 0.1348, 0.8652, 0.9408]], "relaxed_in": "r²SCAN", "starting_structure": "a guess, made by putting other elements into another crystal's structure, and relaxing or resizing it with learned potentials"}, "values": {"band_gap_eV": 2.25, "gap_type": "indirect, but nearly direct", "least_direct_gap_eV": 2.27, "band_gap_with_spin_orbit_eV": null}, "ground_state": {"method": "r²SCAN", "program": "dft", "energy_above_hull_meV_per_atom": 0, "band_gap_eV": 0.9, "band_gap_with_spin_orbit_eV": 0.87, "magnetic_order": "antiferromagnetic"}, "notes_on_the_results": {"notes": ["HSE06 with spin–orbit coupling isn't set up here for magnets. The change that the coupling makes in r²SCAN would leave a gap of 2.22 eV, but what it does to this partly filled shell there needn't hold in HSE06."]}, "run_times": {"this_property": ["HSE06 single point with band energies (36 atoms, 16 k-points, bands at 3 k-points, spin-polarised): 57 s on 32 vCPUs (Intel Xeon)."]}}